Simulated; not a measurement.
{"formula": "Cs2PdSe8", "space_group": "I4_1/acd", "property": "the gap and the moments in a hybrid functional", "method": {"name": "a hybrid functional, starting from the crystal as relaxed in r²SCAN+rVV10", "program": "dft", "settings": {"hybrid": "B3LYP"}, "run_in": "B3LYP", "as_run": ["The DFT code calculated the crystal as relaxed in r²SCAN+rVV10, with no atom moved, in B3LYP, which has 20% exact exchange at every range, with parameters fitted to molecules."], "in_general": "Bands and any moments are made self-consistent in the hybrid from the ground state's magnetic order, with atoms held and without spin–orbit coupling. The less a crystal screens, the more exact exchange it needs. In our tests against 125 nonmagnetic solids' measured gaps, HSE06 was mostly nearer where PBE0 gave under 5 eV, which averaged 0.5 too wide. PBE0 was nearer above. Beyond 6.5 eV both fell short. The DFT code gives the levels and the moments, and our own scripts find the band edges among them."}, "notes": ["The DFT code calculated the crystal as relaxed in r²SCAN+rVV10, with no atom moved, in B3LYP, which has 20% exact exchange at every range, with parameters fitted to molecules."], "values": {"band_gap_by_B3LYP_in_eV": 2.42}, "structure": {"origin_choice": 2, "cell": {"a": 15.015, "c": 12.819}, "sites": [["Cs", "16f", 0.1164, 0.3664, 0.125], ["Pd", "8a", 0, 0.25, 0.375], ["Se", "32g", 0.0295, 0.0902, 0.8856], ["Se", "32g", 0.0953, 0.0031, 0.343]], "relaxed_in": "r²SCAN+rVV10", "starting_structure": "a calculated one from the Materials Project"}, "notes_on_the_results": {"notes": ["Band gap (B3LYP): 2.42 eV, direct, at a point near k = (1, 0, 0.07). r²SCAN+rVV10's own gap is 1.37 eV, and direct. Here k is in the reciprocal axes of the conventional cell."]}, "run_times": {"this_calculation": ["B3LYP single point with band energies (44 atoms, 4 k-points, bands at 1 k-point): 63 s on 32 vCPUs (AMD EPYC)."]}}